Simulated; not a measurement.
{"series": "A radical breaks one of a surface atom's bonds (the etchant: H; the surface: Si(111), with one X on each top Si atom; the site: 1; the bond: to *Si (a back bond); the atom's end groups: X₂; the atom's bonds to the solid: 2; the atom that the radical attacks: the reacting one; the earlier steps: 1 × X₂)", "what_changes": "the halogen X", "about": "These values are gathered from the members' own records, and the series may have further members that aren't given here. A pair of members is compared in the methods that have both. The methods disagree on it if two put it in opposite orders, each by more than any stated margin, and it's otherwise too close to tell if one is within that margin. Signs are counted likewise. A percentage is null where the mean size is within the margin. Agreement between methods doesn't show that they're right.", "quantities": [{"quantity": "the largest rise on the whole way from the reactants to the products, any desorption included, in eV", "methods_and_checks": ["Plane-wave PAW DFT on slabs in the DFT code, with no zero-point terms. A learned potential proposed the structures, r²SCAN+rVV10 converged them, and any other method is a single point on those. For five abstractions of H from silanes and germane by H or Br atoms in the gas, whose measured activation energies are 0.03 to 0.22 eV, r²SCAN+rVV10 and HSE06-D3(BJ) gave no barrier, and CCSD(T) on r²SCAN+rVV10's paths was 67% too low, so all missed our mark. The highest step of one atom's removal didn't predict the measured activation energies of eight whole etches of Si and SiO₂, and missed our mark. Three of those, all by halogens or their atoms, had a stage for which no path to a stable product was found, and the other five were off by 0.8 eV on average (about 80%). RPBE has no dispersion term, so can put a state that dispersion binds, as it does a large adsorbed molecule, far too high. The methods' agreement is therefore also counted without it. A value “on a cluster” is a hybrid's on the slab, corrected to the named method on a cluster that is cut from it, and so isn't independent of that hybrid's."], "members": [{"member": "F", "note": "No saddle was found. Its own record lists a doubt. In the surface before the step F74 lies 1.7 Å under Si46, where it may not get directly from the gas. Its path was found by leading the etchant in along one line, and a free one may react elsewhere first.", "r²SCAN+rVV10": 0.0}, {"member": "Cl", "note": "Its own record lists a doubt. A search for the etchant's first reaction there has a record of its own. One of its states has partly filled levels, and so no true spin state. In the surface before the step Cl74 lies 2.2 Å under Si46, where it may not get directly from the gas. Its layer is crowded, and the value includes that strain or its relief. In its product one of the surface's halogens bridges two atoms. Its path was found by leading the etchant in along one line, and a free one may react elsewhere first.", "r²SCAN+rVV10": 0.12, "CCSD(T) on a cluster": 0.22, "HSE06-D3(BJ)": 0.2, "rev-vdW-DF2": 0.12, "RPBE": 0.37, "ωB97M-V on a cluster": 0.26}]}, {"quantity": "the reaction energy, in eV", "methods_and_checks": ["Plane-wave PAW DFT on slabs in the DFT code, with no zero-point terms. A learned potential proposed the structures, r²SCAN+rVV10 converged them, and any other method is a single point on those. For five abstractions of H from silanes and germane by H or Br atoms in the gas, whose measured activation energies are 0.03 to 0.22 eV, r²SCAN+rVV10 and HSE06-D3(BJ) gave no barrier, and CCSD(T) on r²SCAN+rVV10's paths was 67% too low, so all missed our mark. The highest step of one atom's removal didn't predict the measured activation energies of eight whole etches of Si and SiO₂, and missed our mark. Three of those, all by halogens or their atoms, had a stage for which no path to a stable product was found, and the other five were off by 0.8 eV on average (about 80%). RPBE has no dispersion term, so can put a state that dispersion binds, as it does a large adsorbed molecule, far too high. The methods' agreement is therefore also counted without it. A value “on a cluster” is a hybrid's on the slab, corrected to the named method on a cluster that is cut from it, and so isn't independent of that hybrid's."], "members": [{"member": "F", "note": "Its own record lists a doubt. In the surface before the step F74 lies 1.7 Å under Si46, where it may not get directly from the gas.", "r²SCAN+rVV10": -1.56, "CCSD(T) on a cluster": -1.51, "HSE06-D3(BJ)": -1.47, "rev-vdW-DF2": -1.61, "RPBE": -1.47, "ωB97M-V on a cluster": -1.5}, {"member": "Cl", "note": "Its own record lists a doubt. A search for the etchant's first reaction there has a record of its own. One of its states has partly filled levels, and so no true spin state. In the surface before the step Cl74 lies 2.2 Å under Si46, where it may not get directly from the gas. Its layer is crowded, and the value includes that strain or its relief. In its product one of the surface's halogens bridges two atoms.", "r²SCAN+rVV10": -2.51, "HSE06-D3(BJ)": -2.18, "rev-vdW-DF2": -2.58, "RPBE": -2.53}], "agreement": {"margin": 0.03, "all methods but CCSD(T) on a cluster and RPBE and ωB97M-V on a cluster": {"on_each_member's_sign": {"agree": 2, "disagree": 0}, "on_each_pair's_order": {"agree": 1, "disagree": 0}}, "all methods": {"on_each_member's_sign": {"agree": 2, "disagree": 0}, "on_each_pair's_order": {"agree": 1, "disagree": 0}}, "HSE06-D3(BJ) against r²SCAN+rVV10": {"on_each_member's_sign": {"agree": 2, "disagree": 0}, "on_each_pair's_order": {"agree": 1, "disagree": 0}, "mean_difference": 0.21, "mean_absolute_difference_as_percent_of_the_mean_size": 10.3, "mean_absolute_difference_in_changes_between_members_as_percent_of_their_mean_size": 25.3}, "rev-vdW-DF2 against r²SCAN+rVV10": {"on_each_member's_sign": {"agree": 2, "disagree": 0}, "on_each_pair's_order": {"agree": 1, "disagree": 0}, "mean_difference": -0.06, "mean_absolute_difference_as_percent_of_the_mean_size": 2.9, "mean_absolute_difference_in_changes_between_members_as_percent_of_their_mean_size": 2.1}, "RPBE against r²SCAN+rVV10": {"on_each_member's_sign": {"agree": 2, "disagree": 0}, "on_each_pair's_order": {"agree": 1, "disagree": 0}, "mean_difference": 0.035, "mean_absolute_difference_as_percent_of_the_mean_size": 2.7, "mean_absolute_difference_in_changes_between_members_as_percent_of_their_mean_size": 11.6}}}]}